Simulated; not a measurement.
{"formula": "Ti2Ni4Al3", "space_group": "P-3m1", "property": "relaxed structure and formation energy", "method": {"name": "r²SCAN", "program": "dft", "known_error": "On alloys and other crystals with few anions or none in our tests, it missed measured formation enthalpies by 0.05 eV per atom and volumes by 1.5% on average. Its competing phases and elements may have used any of our builds. Put on one zero, their energies agreed within 0.13 meV per atom in nine of ten, but about one magnetic run in fifty ended in another state."}, "notes": ["A learned potential took the relaxation's first steps, and DFT finished it. No distortion of lower symmetry was looked for, except any that an order of spins or orbitals brings, so the crystal may be unstable against one.", "The hull is built from a list of measured and predicted phases of these elements, in the same method. Most of those were relaxed by a learned potential and then loosely by DFT, which in a few left the potential's cell as it was.", "In our tests the cohesive energies of 22 transition metals missed by 0.4 eV per atom on average, and a compound carries its elements' errors in proportion.", "The states at the Fermi level are averaged over about 0.1 eV.", "A label such as Ni1 counts that element's sites, in the structure's order.", "The formation energy is relative to ω-Ti (lower in r²SCAN than its usual form), ferromagnetic fcc Ni and fcc Al.", "Our list of phases has no other structure of this formula, so none was compared."], "values": {"formation_energy_eV_per_atom": -0.541, "energy_above_hull_meV_per_atom": 91, "cohesive_energy_eV_per_atom": 4.85, "band_gap_eV": 0.0, "states_at_fermi_level_per_eV_per_atom": 0.62, "unenhanced_sommerfeld_coefficient_mJ_per_K2_per_mol_of_atoms": 1.45, "density_g_per_cm3": 5.89, "volume_Å3_per_atom": 12.88, "magnetic_order": "none", "dimensions_of_bonding": 3, "is_polar": false, "nearest_neighbours_Å": {"Ni–Ni": 2.4, "Ti–Ni": 2.44, "Ni–Al": 2.46}, "neighbours": {"Ti": "7 Ni (1 at 2.44, 3 at 2.55 and 3 at 2.61 Å) and 7 Al (1 at 2.86, 3 at 2.89 and 3 at 2.91 Å)", "Ni1": "1 Ni at 2.40 Å, 4 Al (3 at 2.46 and 1 at 2.70 Å) and 3 Ti at 2.61 Å", "Ni2": "4 Ti (1 at 2.44 and 3 at 2.55 Å), 4 Al at 2.51 Å and 3 Ni at 2.84 Å", "Al1": "8 Ni (6 at 2.51 and 2 at 2.70 Å) and 6 Ti at 2.91 Å", "Al2": "4 Ni (3 at 2.46 and 1 at 2.51 Å), 3 Al at 2.70 Å and 4 Ti (1 at 2.86 and 3 at 2.89 Å)"}, "lowest_mixture_of_other_formulas": [{"formula": "Ni2TiAl", "space_group": "Fm-3m", "share_of_atoms": 0.711, "formation_energy_eV_per_atom": -0.636, "structure_is_from": "the Materials Project"}, {"formula": "Ti6Ni7Al16", "space_group": "Fm-3m", "share_of_atoms": 0.215, "formation_energy_eV_per_atom": -0.604, "structure_is_from": "the Materials Project"}, {"formula": "NiAl", "space_group": "Pm-3m", "share_of_atoms": 0.074, "formation_energy_eV_per_atom": -0.676, "structure_is_from": "the Materials Project"}], "energy_above_that_mixture_meV_per_atom": 91}, "structure": {"cell": {"a": 4.141, "c": 7.809}, "sites": [["Ti", "2d", "1/3", "2/3", 0.2133], ["Ni", "2c", 0, 0, 0.3462], ["Ni", "2d", "1/3", "2/3", 0.9014], ["Al", "1a", 0, 0, 0], ["Al", "2d", "1/3", "2/3", 0.5798]], "relaxed_in": "r²SCAN", "before_relaxation": {"source": "a calculated one from the Alexandria database", "space_group": "P-3m1", "cell": {"a": 4.176, "c": 7.866}, "sites": [["Ti", "2d", "1/3", "2/3", 0.2137], ["Ni", "2c", 0, 0, 0.3453], ["Ni", "2d", "1/3", "2/3", 0.901], ["Al", "1a", 0, 0, 0], ["Al", "2d", "1/3", "2/3", 0.5804]]}}, "notes_on_the_results": {"notes": ["No lower state came from starting with parallel or opposed spins."]}, "run_times": {"relaxation_and_ground_state": ["The learned potential PET-OMat, first guess at the structure, which DFT may not use (9 atoms): 12 s on 4 vCPUs (AMD EPYC).", "r²SCAN single point, 10 runs (9 atoms): from 7 s (500 k-points, light settings) to 18 s (375 k-points, spin-polarised, light settings) on 4 vCPUs, summing to 2.0 min.", "r²SCAN single point, 4 runs (18 atoms, spin-polarised, light settings): from 9 s (225 k-points) to 22 s (288 k-points) on 16 vCPUs (AMD EPYC), summing to 61 s.", "r²SCAN relaxation (9 atoms, 405 k-points, 6 steps): 8 s on 16 vCPUs (AMD EPYC).", "r²SCAN single point with band energies (9 atoms, 450 k-points, bands at 238 k-points): 8 s on 16 vCPUs (AMD EPYC).", "Together these used 29 vCPU-minutes."]}}